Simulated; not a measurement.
{"what": "Modifying a surface, as before an etch: added HF, on bare diamond(100), with symmetric dimers (2×1)", "coverage": "16 HF molecules in the cell, which is 15.8 per nm², or 1 for each (1×1) cell of the unreconstructed face", "series": "The coverage changes, through 1, 4, 8, 12 and 16 in the cell.", "method": "Plane-wave PAW DFT in our DFT code, with a smooth cutoff centred on 570 eV, a Γ-centred 3×3 mesh, a dipole correction, and Gaussian smearing of 0.02 eV, extrapolated to zero. Slabs and gases were relaxed in r²SCAN+rVV10. RPBE, rev-vdW-DF2 and HSE06 are single points on the r²SCAN+rVV10 structures and lattice, and of those only rev-vdW-DF2 has dispersion. The cell keeps the untreated lattice, so a modified layer can be strained. Energies have no zero-point, thermal or spin–orbit terms, and none is a barrier. Each slab's energy had a search for lower electronic states, spin-polarised ones included (a lighter one in HSE06). Each gas is the lowest of a few shapes, in each functional's own lowest spin, which needn't be the measured ground state.", "starting_surface": "C₁₂₈H₁₆, over 101.2 Å². The slab was cut from the bulk crystal, with 8 atomic layers and a back of H-ended dimers. The lowest 3 layers and their H are held. In r²SCAN+rVV10 this slab is slightly lower with weak magnetic moments, which may be an artefact of the functional.", "search": "Basin hopping with short anneals, on the learned potentials PET-MAD-XS and PET-MAD-S (1.6), which have no spin, tried 22,288 structures, with the added atoms on the surface, in its bonds and beneath it. The lowest structures with other added elements were also tried here, first on a learned potential. The surface's own atoms could move, but none was added or lost. A structure didn't count if a molecule had come off (but for a hydride that hydrogen bonds hold), if two like added atoms had bonded, if one lay among the held atoms, or if it stood over 6 Å above the starting top. DFT calculated 16 of them and relaxed 7, with PET-MAD-S choosing the optimiser's steps. The lowest in this cell needn't be the real surface's form, nor one that it can reach.", "known_errors": "This kind's check against measurements passed for structures, and missed for energies and levels. In r²SCAN+rVV10, 25 bond lengths of adatoms on metals, Si and Ge were off by a mean 1.3% (0.03 Å), and the commonest site was right in all 30 layers, though for I on Ni(100) the lowest structure was a rebuilt one, and not the measured overlayer. It overbound H, O, Cl and I on metals by a mean 12% of the bond to the free atom (0.41 eV in 14 cases, against a mark of 8%), and by 28% in the four with a halogen. On those 14, rev-vdW-DF2 erred by 12% and RPBE by 5%. They take the lowest calculated coverage, which can be below the measured one. In r²SCAN+rVV10, eight changes of a work function, ionisation energy or electron affinity were off by a mean 38% (0.51 eV, against a mark of 25%), and 11 of 12 measured signs were right. The largest error was 87% (2.6 eV), for O on diamond, where the search found a rebuilt layer that the real surface needn't have. No binding energy was checked on a semiconductor. Against nine measured enthalpies of reactions among main-group gases, the bare electronic energies were off by a mean 2% (0.16 eV) in r²SCAN+rVV10, 8% in RPBE, 5% in rev-vdW-DF2 and 2% in HSE06. Against four of tungsten's fluorides, which also lack spin–orbit coupling, r²SCAN+rVV10 overbound by a mean 7% (0.9 eV). Removal energies haven't been checked against measurements, and aren't etch rates. They can jump by several eV between coverages, with how well the hole heals. Of about 1,600 whose remaining atoms another calculation also reached, a fifth were over 10% lower with the rest in its lowest known form. RPBE's removal energies can be far below the others'. In one test each on Si, TiN and HfO₂, relaxing the slabs in RPBE at its own volume raised them by 1, 5 and 19% (up to 0.65 eV), which closed under a fifth of that difference. A second search, twice as hard and from another seed, ended over 0.05 eV a cell above or below the first in 3 of 78 plain overlayers, and in 33 of 76 rebuilt layers. Those 33 differed by a median 3% of the mean reaction energy (0.04 eV), and four by over 10%. On the same structures and one k-point, VASP differed from our DFT code by a mean 0.7% in both 173 reaction energies (0.01 eV) and 100 removal energies (0.03 eV).", "lowest_structure_in_r²SCAN+rVV10": "The added atoms lie on the surface, and break none of its back bonds. Still whole: 8 of the 16 HF.", "reaction_energies_eV (negative is downhill)": [{"reaction": "HF(g) → HF(surface, split or whole)", "mean_from_the_starting_surface": {"r²SCAN+rVV10": -1.86, "RPBE": -1.41, "rev-vdW-DF2": -1.71, "HSE06": -1.72}, "methods_on_its_sign": "they agree", "mean_from_12_to_16_in_the_cell": {"r²SCAN+rVV10": -0.45, "RPBE": -0.19, "rev-vdW-DF2": -0.4, "HSE06": -0.32}}], "taking_off_an_atom": {"about": "The energy to take one atom of the surface into the gas, alone or with ligands from within 5 Å. PET-MAD-S ranked up to 12 unlike atoms that have enough within that reach, mostly with only their own and the nearest others, and DFT relaxed what the easiest of those left behind. That had no further search, so each value is an upper bound on its reaction's energy in this cell. A lone atom was taken from a modified site. Bonds and moves are net changes, since a like atom can drop into the hole. Only these products were tried.", "from_this_surface": [{"leaves_as": "CF(g)", "its_unpaired_electrons_in_r²SCAN+rVV10": 1, "energy_eV": {"r²SCAN+rVV10": 9.09, "RPBE": 7.99, "rev-vdW-DF2": 9.0, "HSE06": 9.27}, "methods_on_the_sign": "they agree", "bonds_cut": {"C–C": 3}, "its_ligands": "It had 1 of its 1 ligand already.", "atoms_tried": 12, "largest_move_of_the_rest_Å": 0.36}, {"leaves_as": "CF₂(g)", "its_unpaired_electrons_in_r²SCAN+rVV10": 0, "energy_eV": {"r²SCAN+rVV10": 5.9, "RPBE": 5.0, "rev-vdW-DF2": 5.68, "HSE06": 6.04}, "methods_on_the_sign": "they agree", "bonds_cut": {"F–H": 1, "C–C": 3, "C–H": 1, "C–F": 1}, "net_bonds_gained_by_the_rest": {"C–H": 2}, "its_ligands": "It had none of its 2 ligands, and took 2 from other atoms.", "atoms_tried": 12, "largest_move_of_the_rest_Å": 3.16}, {"leaves_as": "CF₄(g)", "its_unpaired_electrons_in_r²SCAN+rVV10": 0, "energy_eV": {"r²SCAN+rVV10": 5.12, "RPBE": 4.12, "rev-vdW-DF2": 4.98, "HSE06": 4.94}, "methods_on_the_sign": "they agree", "bonds_cut": {"F–H": 2, "C–C": 3, "C–H": 1, "C–F": 2}, "net_bonds_gained_by_the_rest": {"C–H": 2, "F–H": 1, "C–F": -1}, "its_ligands": "It had none of its 4 ligands, and took 4 from other atoms.", "atoms_tried": 12, "largest_move_of_the_rest_Å": 3.72}], "from_the_starting_surface": [{"leaves_as": "C(g)", "its_unpaired_electrons_in_r²SCAN+rVV10": 2, "energy_eV": {"r²SCAN+rVV10": 9.87, "RPBE": 9.75, "rev-vdW-DF2": 10.45, "HSE06": 10.34}, "methods_on_the_sign": "they agree", "bonds_cut": {"C–C": 3}, "atoms_tried": 3, "largest_move_of_the_rest_Å": 0.55, "doubts": ["Some of these results are doubtful; see the notes after them."], "notes_on_the_results": {"doubts": ["In r²SCAN+rVV10 the program warned of: unconfirmed state.", "In RPBE the program warned of: unconfirmed state.", "In rev-vdW-DF2 the program warned of: unconfirmed state."]}}]}, "the_modified_layer": {"about": "All in r²SCAN+rVV10, as means over each group. For the surface's own atoms, two numbers are the values before and after the modification. Bonds are judged by distance. A back bond joins two of the starting surface's atoms, other than H and terminal groups, and counts as broken once it's 25% longer or another atom has gone into it. ICOHP (more negative for a stronger covalent bond, and not a bond energy) and the bond order ICOBI come from our DFT code's own, still provisional projection, and compare only between bonds of the same elements. Bader's charges are left out where their basins are in doubt. Löwdin's depend on the projection, and show only trends.", "added_atoms": [{"atoms": "8 F, bonded to 1 H", "height_over_those_Å": 0.08, "Bader_charge_e": -0.76, "Löwdin_charge_e": -0.44, "F–H": {"length_Å": 0.958, "ICOHP_eV": -8.94, "ICOBI": 0.61}}, {"atoms": "8 F, bonded to 1 C", "height_over_those_Å": 1.28, "Bader_charge_e": -0.67, "Löwdin_charge_e": -0.27, "F–C": {"length_Å": 1.381, "ICOHP_eV": -11.87, "ICOBI": 0.87}}, {"atoms": "8 H, bonded to 1 F", "height_over_those_Å": -0.08, "Bader_charge_e": 0.76, "Löwdin_charge_e": 0.49, "H–F": {"length_Å": 0.958, "ICOHP_eV": -8.94, "ICOBI": 0.61}}, {"atoms": "8 H, bonded to 1 C", "height_over_those_Å": 1.0, "Bader_charge_e": 0.08, "Löwdin_charge_e": 0.22, "H–C": {"length_Å": 1.088, "ICOHP_eV": -8.64, "ICOBI": 0.9}}], "lowest_and_highest_added_atom_over_the_starting_top_Å": [1.08, 4.5], "mean_distance_to_the_nearest_like_added_atom_Å": {"F": 2.55, "H": 2.3}, "the_surface's_atoms": [{"atoms": "8 C, bonded to 1 F of the added atoms", "rise_Å": 0.07, "Bader_charge_e": [-0.04, 0.57], "change_of_Löwdin_charge_e": 0.3, "size_of_the_Hirshfeld_moment_μB": [0.26, 0], "back_bonds_an_atom": {"before": 3.0, "kept": 3.0}, "kept_back_bonds": {"to": "C", "length_Å": [1.469, 1.562], "ICOHP_eV": [-12.84, -10.31], "ICOBI": [1.185, 0.932]}}, {"atoms": "8 C, bonded to 1 H of the added atoms", "rise_Å": 0.1, "Bader_charge_e": [-0.04, 0.01], "change_of_Löwdin_charge_e": -0.16, "size_of_the_Hirshfeld_moment_μB": [0.26, 0], "back_bonds_an_atom": {"before": 3.0, "kept": 3.0}, "kept_back_bonds": {"to": "C", "length_Å": [1.469, 1.566], "ICOHP_eV": [-12.84, -10.09], "ICOBI": [1.185, 0.956]}}], "broken_back_bonds_in_the_cell": 0, "held_by_hydrogen_bonds_alone": {"HF": 8}, "the_cell's_net_and_summed_absolute_moments_μB": {"before": [0.0, 4.2]}}, "levels_eV": {"about": "The edges are the highest filled and lowest empty levels on the mesh, from the vacuum over the top face. The whole slab's are often states of its untreated back, so the upper half's take only levels with a third or more of their weight above about the starting slab's middle, and can jump by 1 eV or more as a level crosses that share. They are a thin slab's, which may be surface states, and aren't the bulk's ionisation energy or electron affinity.", "edges": {"r²SCAN+rVV10": {"before": {"whole_slab": [-5.97, -4.09], "upper_half": [-5.97, -4.09]}, "after": {"whole_slab": [-7.09, -3.2], "upper_half": [-7.09, -1.95]}}, "HSE06": {"before": {"whole_slab": [-6.35, -3.8], "upper_half": [-6.35, -3.8]}, "after": {"whole_slab": [-7.72, -3.45], "upper_half": [-7.72, -1.59]}}}, "rise_of_the_vacuum_level_over_the_held_atoms'_potential": {"r²SCAN+rVV10": 0.13, "RPBE": 0.07, "rev-vdW-DF2": 0.03, "HSE06": 0.21}}, "other_structures": {"others_that_r²SCAN+rVV10_relaxed_to_within_0.01_to_0.2_eV_a_cell": 3, "some_with_other_sites_or_bonds (which needn't be the next lowest)": [{"r²SCAN+rVV10_energy_above_this_one_eV_a_cell": 0.58, "added_atoms": "8 F bonded to 1 C; 8 F bonded to 1 H; 8 H bonded to 1 C; 8 H bonded to 1 F. Broken bonds of the surface's own: 8. New ones: 8."}]}, "structure": {"about": "Relaxed in r²SCAN+rVV10, in Cartesian Å, and without its 64 deepest atoms.", "cell": [[10.062, 0.0, 0.0], [0.0, 10.062, 0.0], [0.0, 0.0, 27.0]], "added": ["F 6.28 0.58 13.53", "F 0.19 8.66 13.33", "F 2.67 2.55 13.19", "H 5.73 1.20 13.04", "H 9.43 9.00 12.98", "H 7.38 9.93 12.84", "H 1.85 2.19 12.83", "F 8.45 2.84 12.62", "H 3.96 2.28 12.59", "H 9.79 2.11 12.52", "H 0.78 7.42 12.52", "F 0.53 1.59 12.41", "F 8.08 9.46 12.37", "F 4.86 2.14 12.26", "F 1.12 6.68 12.03", "H 8.15 3.15 11.78", "F 7.48 3.84 10.40", "F 10.05 3.85 10.40", "F 2.57 3.82 10.40", "F 5.04 8.87 10.39", "F 10.06 8.92 10.38", "F 7.54 1.23 10.37", "F 2.53 1.20 10.36", "F 5.04 6.23 10.36", "H 2.51 8.78 10.15", "H 7.55 8.79 10.14", "H 5.03 3.75 10.14", "H 0.01 6.36 10.13", "H 0.01 1.31 10.12", "H 2.51 6.32 10.12", "H 7.55 6.32 10.12", "H 5.03 1.29 10.11"], "others": ["C 2.52 8.37 9.14", "C 7.55 8.37 9.14", "C 5.03 3.34 9.13", "C 2.52 6.75 9.12", "C 0.00 3.33 9.12", "C 0.00 1.72 9.12", "C 7.55 6.76 9.12", "C 5.03 1.72 9.11", "C 10.06 6.76 9.11", "C 2.53 3.34 9.11", "C 0.00 8.37 9.10", "C 5.03 8.38 9.10", "C 7.54 3.34 9.09", "C 5.03 6.75 9.09", "C 2.52 1.72 9.09", "C 7.54 1.72 9.08", "C 1.26 3.72 8.33", "C 8.80 3.72 8.32", "C 3.77 8.74 8.32", "C 1.26 8.74 8.32", "C 6.29 8.74 8.32", "C 8.80 8.74 8.32", "C 3.78 3.71 8.31", "C 6.28 3.71 8.31", "C 1.26 6.41 8.30", "C 8.80 6.41 8.30", "C 1.26 1.36 8.30", "C 3.77 6.40 8.29", "C 8.81 1.36 8.29", "C 6.29 6.40 8.29", "C 6.28 1.37 8.29", "C 3.78 1.37 8.29", "C 1.26 5.05 7.50", "C 8.80 5.05 7.50", "C 1.26 0.01 7.50", "C 8.80 0.01 7.50", "C 3.77 5.04 7.50", "C 3.77 0.01 7.50", "C 6.29 0.01 7.50", "C 6.29 5.04 7.50", "C 1.26 2.56 7.32", "C 8.80 2.56 7.32", "C 3.78 7.59 7.31", "C 1.26 7.59 7.31", "C 6.29 7.59 7.31", "C 8.81 7.59 7.31", "C 3.77 2.56 7.31", "C 6.29 2.56 7.31", "C 0.00 5.04 6.58", "C 2.52 5.04 6.58", "C 0.00 0.01 6.57", "C 7.55 5.04 6.57", "C 2.52 0.01 6.57", "C 7.55 0.01 6.57", "C 5.03 5.04 6.57", "C 5.03 0.01 6.57", "C 0.00 2.56 6.46", "C 2.52 7.59 6.46", "C 7.55 7.59 6.46", "C 5.03 2.56 6.46", "C 0.00 7.59 6.46", "C 2.52 2.56 6.46", "C 5.03 7.59 6.46", "C 7.55 2.56 6.46", "C 0.00 1.26 5.68", "C 2.52 6.29 5.68", "C 7.55 6.29 5.68", "C 0.00 6.29 5.68", "C 2.51 1.26 5.68", "C 5.03 1.26 5.68", "C 7.55 1.26 5.68", "C 5.03 6.29 5.68", "C 0.00 3.82 5.57", "C 5.03 3.82 5.57", "C 2.52 8.85 5.57", "C 2.52 3.82 5.57", "C 7.55 8.85 5.57", "C 7.55 3.82 5.57", "C 0.00 8.85 5.57", "C 5.03 8.85 5.57"]}, "run_times": ["r²SCAN+rVV10 relaxation of the starting surface in our DFT code, with other functionals' single points (144 atoms): 2,129 s on 16 vCPUs (AMD EPYC).", "r²SCAN+rVV10 relaxations of a gas in our DFT code, with other functionals' single points, 5 runs (1 to 5 atoms): 85 to 1,851 s each on 8 vCPUs (AMD EPYC).", "relaxations with the treatment undone, on the learned potential PET-MAD-S (1.6): 45 s on 16 vCPUs (AMD EPYC 9755).", "r²SCAN+rVV10 relaxations of the surfaces that products leave behind, in our DFT code, with other functionals' single points, 3 runs (143 to 174 atoms): 2,890 to 22,819 s each on 16 vCPUs (AMD EPYC, AMD EPYC 9755, Intel Xeon).", "HSE06 single points in our DFT code, from r²SCAN+rVV10's states (143 atoms): 88 s on one H200.", "basin hopping on the learned potentials PET-MAD-XS and PET-MAD-S (1.6), 2 runs (176 atoms): 8,741 to 12,897 s each on 16 vCPUs (AMD EPYC).", "r²SCAN+rVV10 relaxations of a coverage's candidates in our DFT code, with other functionals' single points (176 atoms): 3,906 s on 16 vCPUs (AMD EPYC).", "relaxations with a learned potential, and not DFT (176 atoms): 3 s on one shared H100.", "HSE06 single points in our DFT code, from r²SCAN+rVV10's states (174 atoms): 164 s on one H100."]}